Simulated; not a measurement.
{"fragment": "SiH3N(CH3)2", "formula": "SiC2H9N", "covered_by": "N(CH3)2*, 5 in the cell, or 4.0 a nm²", "face": "tetragonal MoSi₂(112)", "about": "Part of a network of reactions for the thermal atomic layer deposition of MoSi2 on itself. The slab was cut from the crystal at rev-vdW-DF2's lattice (a = 3.215, c = 7.867 Å), and is 8.3 Å thick, with its lowest 57% of atoms held and Si outermost. In rev-vdW-DF2 it had the lowest surface energy of 19 endings of 9 low-index faces that aren't polar, each in its smallest cell, at chemical potentials midway between those of the film's equilibria with its two neighbouring solids. In rev-vdW-DF2's tests of this slab with Cl, CO and an adatom, a finer k-mesh than the energies' moved an energy of adsorption by up to 0.02 eV (1.8%), a wider cell (where the site was the same) by 0.03 eV (2.3%), and more held layers by 0.09 eV (7.4%), where the percentages are of those energies' mean size. Its outer atoms shift off their symmetric places, in patterns that lie within 0.02 eV a cell of one another. The film is taken to be this form of the crystal, though it may grow in another, or be amorphous.", "method": "Plane-wave PAW DFT in our DFT code. rev-vdW-DF2 made the structures and vibrations, from starts that learned potentials proposed, and r²SCAN+rVV10, optB88-vdW and RPBE are single points on those structures. optB88-vdW is close kin to rev-vdW-DF2, so their agreement shows little. RPBE has no dispersion, so it binds large fragments too weakly, to the slab and to each other. A star marks what is adsorbed. Energies are electronic, with no zero-point energy unless they say so. PET-MAD ran with D3 dispersion. The slab is Mo24Si60, with its lowest 48 atoms held, in a cell of 1.24 nm² by 27.5 Å, with a dipole correction. Its k-mesh is 2×2 shifted for structures and 3×3 for energies, which are extrapolated from a Gaussian smearing of 0.2 eV. Each energy had a search for lower electronic states. rev-vdW-DF2's also tested for a magnet, and the other methods have spin only where it found one. In a bond or a structure the slab's atoms are marked (s) and the layer's (l), and z is from the slab's highest atom under the layer alone. Atoms count as bonded within 1.22 times the sum of their covalent radii plus 0.1 Å, and hollows of different stacking aren't told apart. Wavenumbers are with the slab held still, so by the reduced mass the stretch of a bond to one of its atoms is too low, by up to about half where that atom is much the lighter. The layer is held still too, so the stretch of a heavy atom's bond to one of its light atoms can be several times too low. The layer's copies are spectators, and whatever the equation names is added to them. Every structure has that same count, which stay whole on the slab but are arranged anew, and its energy is taken against the layer alone, as its own search arranged it, which needn't be the lowest way. What is added can squeeze the spectators into the rest of a small cell, which can cost more than on a wide face at this coverage. Only a metal atom that is added, bare or in a complex, may bond to spectators, and not if one of its ligands is their like. Any other bond to one counts as another species, and so as another step. Whether such a layer would form, or last at a process's temperature, isn't tested here.", "the_layer_alone_in_rev-vdW-DF2": {"copies_by_their_bonds": {"N to 1 Si": 5}}, "known_errors": ["Against 9 binding energies of H, O and small molecules on Ru, Rh and Ir, derived from measurements, the mean absolute error was 0.33 eV (29% of the mean size) in rev-vdW-DF2, 0.49 (43%) in r²SCAN+rVV10, 0.33 (29%) in optB88-vdW and 0.29 (25%) in RPBE. In rev-vdW-DF2, all of them were too strong. RPBE's error is mostly that of NH₃ and two alkanes, which it binds too weakly or not at all. In rev-vdW-DF2, 7 differences between them of over 0.2 eV (0.61 on average) were 25% off, and 100% had the right sign. So rev-vdW-DF2 missed our pass mark (0.2 eV and 25%, with differences under 50% off and 85% right in sign). Trends between faces are barely tested. No measured case had a halogen, a precursor or a large ligand, or was on Mo or a compound.", "That check is of clean faces. Among spectators only two values were checked, water's binding among O on Ru and CO's barrier to burning among O on Rh (with 0.44 of a layer, against the measured 0.5), and the mean absolute error was 0.18 eV (20% of the mean size) in rev-vdW-DF2, 0.33 (37%) in r²SCAN+rVV10, 0.18 (21%) in optB88-vdW and 0.27 (30%) in RPBE. These are too few for a pass.", "A lower arrangement may exist. A fragment that is no step's reactant has seldom had such a start.", "Of 161 random states and tops on covered faces, a search twice as long from another seed found one lower by over 0.1 eV for 29 (18%), by 1.12 eV at most, and only a higher one for 25. It found one for 1 of the 2 that had none.", "In 14 random cases with no spin in the narrower cells, VASP's r²SCAN+rVV10 gave the saddles' heights over their two ends within 0.008 eV of this program's on average (1.0% of their mean size), and 0.04 eV at worst."], "search": "The learned potential PET-MAD relaxed 56 starts, and then 32 changes to the lowest. The starts brought the free molecule down onto the layer or into a hole in it, or took its poses from the clean face, so a lower form may lie behind a barrier. Some were set aside, as one of the slab's atoms left its site (1 start). Another learned potential relaxed the lowest again. DFT relaxed 5 of the proposed structures.", "reaction": "SiH3N(CH3)2(g) → SiH3N(CH3)2*", "its_energy_eV": {"covered": {"rev-vdW-DF2": -0.37, "r²SCAN+rVV10": -0.4, "optB88-vdW": -0.52, "RPBE": 0.26, "range": "0.78 eV, 201% of their mean size (0.15 eV without RPBE)", "signs": "differ, but only by RPBE's"}, "clean": {"rev-vdW-DF2": -1.28, "r²SCAN+rVV10": -1.38, "optB88-vdW": -1.3, "RPBE": -0.22}}, "rise_from_the_clean_face_eV": {"rev-vdW-DF2": 0.91, "r²SCAN+rVV10": 0.98, "optB88-vdW": 0.78, "RPBE": 0.48, "range": "0.50 eV, 63% of their mean size (0.20 eV without RPBE)", "signs": "agree"}, "in_rev-vdW-DF2": {"bonded": "it lies clear of the slab", "bonded_on_the_clean_face": "N to 1 Si", "bonds_to_the_slab_Å": "none, and the nearest contact is 3.17 Å", "own_bonds_Å": {"C1–N5": 1.45, "N5–C6": 1.45, "N5–Si10": 1.72, "Si10–H11": 1.49, "Si10–H12": 1.51, "Si10–H13": 1.49}, "bader_charge_e": 0.0, "bader_charges_e": {"C1": 0.36, "N5": -1.46, "C6": 0.36, "Si10": 2.76}, "work_function_eV": {"the_layer_alone": 3.76, "with_it": 3.65}, "wavenumbers_cm-1": "35 43 46 58 84 93 145 199 215 242 278 357 652 678 705 883 937 947 997 1059 1086 1131 1179 1280 1400 1424 1425 1432 1453 1475 2041 2142 2156 2862 2870 2906 2914 2998 3003", "to_the_nearest_spectators_Å": ["H7–H(l) 2.24", "H7–H(l) 3.11", "Si10–H(l) 3.19"], "structure_Å": "C1 0.00 0.00 5.71; H2 -1.03 0.25 5.42; H3 0.12 0.23 6.78; H4 0.68 0.67 5.14; N5 0.26 -1.41 5.46; C6 1.58 -1.85 5.90; H7 2.40 -1.34 5.36; H8 1.71 -1.65 6.98; H9 1.69 -2.93 5.74; Si10 -0.71 -2.37 4.42; H11 -2.12 -1.89 4.54; H12 -0.35 -2.34 2.95; H13 -0.58 -3.79 4.86; H(l) 2.18 -0.17 3.46; H(l) 4.36 -1.83 3.00; H(l) 0.68 -4.72 2.77"}, "notes": ["SiH3N(CH3)2* is bound differently on the clean face (N to 1 Si), so the two faces' values are of unlike states."], "run_times": ["a search for a fragment's layers with the learned potential PET-MAD (165 atoms): 3,953 s on 16 vCPUs (AMD EPYC).", "anneals by molecular dynamics, and relaxations with a learned potential, and not DFT (129 atoms): 100 s on one shared H100.", "relaxations with a learned potential, and not DFT, 2 runs (129 to 142 atoms): 2 to 3 s each on one shared H100.", "rev-vdW-DF2 relaxation of a slab in our DFT code, 9 runs (129 to 142 atoms): 134 to 441 s each on 16 vCPUs (AMD EPYC, Intel Xeon).", "rev-vdW-DF2 single point on a slab in our DFT code, with a search for lower electronic states, 4 runs (129 to 142 atoms): 46 to 996 s each on 16 vCPUs (AMD EPYC, Intel Xeon).", "a search for a fragment's poses with the learned potential PET-MAD (97 atoms): 1,043 s on 16 vCPUs (AMD EPYC).", "a search for a fragment's poses among spectators with the learned potential PET-MAD (142 atoms): 731 s on 16 vCPUs (Intel Xeon).", "r²SCAN+rVV10 single point on a slab in our DFT code, with a search for lower electronic states, 2 runs (129 to 142 atoms): 141 to 636 s each on 16 vCPUs (AMD EPYC, Intel Xeon).", "optB88-vdW single point on a slab in our DFT code, with a search for lower electronic states, 2 runs (129 to 142 atoms): 54 to 152 s each on 16 vCPUs (AMD EPYC, Intel Xeon).", "RPBE single point on a slab in our DFT code, with a search for lower electronic states, 2 runs (129 to 142 atoms): 55 to 80 s each on 16 vCPUs (AMD EPYC, Intel Xeon).", "rev-vdW-DF2 force constants of an adsorbate by finite differences in our DFT code, 3 runs (142 atoms): 375 to 919 s each on 16 vCPUs (AMD EPYC, Intel Xeon)."]}